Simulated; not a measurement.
{"step": "CH3CH2C* → CH3CHC* + H*", "face": "RuAl(100)", "about": "Part of a network of reactions for the thermal atomic layer deposition of RuAl on itself. The slab was cut from the crystal at rev-vdW-DF2's lattice (a = 2.993 Å), and is 8.8 Å thick, with its lowest 57% of atoms held and Al outermost. In rev-vdW-DF2 it had the lowest surface energy of 8 endings of 5 low-index faces that aren't polar, each in its smallest cell, at chemical potentials midway between those of the film's equilibria with its two neighbouring solids. In rev-vdW-DF2's tests of this slab with Cl, CO and an adatom, a finer k-mesh than the energies' moved an energy of adsorption by up to 0.02 eV (0.9%), a wider cell (where the site was the same) by 0.02 eV (0.9%), and more held layers by 0.02 eV (1.2%), where the percentages are of those energies' mean size.", "method": "Plane-wave PAW DFT in our DFT code. rev-vdW-DF2 made the structures and vibrations, from starts that learned potentials proposed, and r²SCAN+rVV10, optB88-vdW and RPBE are single points on those structures. optB88-vdW is close kin to rev-vdW-DF2, so their agreement shows little, and RPBE has no dispersion, so it binds large fragments too weakly. A star marks what is adsorbed. Each fragment is alone in its cell on a clean face, where a film that grows is crowded and rough. Energies are electronic, with no zero-point energy unless they say so. The slab is Al48Ru36, with its lowest 48 atoms held, in a cell of 1.07 nm² by 27.5 Å, with a dipole correction. Its k-mesh is 2×2 shifted for structures and 3×3 for energies, which are extrapolated from a Gaussian smearing of 0.2 eV. Each energy had a search for lower electronic states. rev-vdW-DF2's also tested for a magnet, and the other methods have spin only where it found one. Wavenumbers are with the slab held still, so by the reduced mass the stretch of a bond to one of its atoms is too low, by up to about half where that atom is much the lighter. Reactants and products are each at their lowest found, and apart, from runs that aren't among those timed here. Atoms count as bonded within 1.22 times the sum of their covalent radii plus 0.1 Å, and hollows of different stacking aren't told apart.", "search": "The learned potential PET-MAD began 18 scans and 40 guesses with the bonds half made, and refined the lowest, which it also tried at 24 other places. Another learned potential climbed from 32 copies of the lowest tops. DFT tried 2 of the lowest paths, and a lower one may exist. Moves between sites and conformers are taken to be faster than the step. One calculator jumped between all these structures, which is the likely cause of any warning on its trajectory's energy.", "known_errors": ["Against 15 barriers of small molecules on Ru, Rh, Ir and NiAl, derived from measurements (three are those of functionals that match molecular beams, one of them RPBE), the mean absolute error was 0.41 eV (46% of the mean size) in rev-vdW-DF2, 0.50 (55%) in r²SCAN+rVV10, 0.35 (39%) in optB88-vdW and 0.16 (18%) in RPBE. On average rev-vdW-DF2 put the 7 from the gas 0.56 eV (77%) too low, the 5 splittings on the surface 0.29 eV (31%) too low and the 3 recombinations 0.28 eV (22%) too high. In rev-vdW-DF2, 29 differences between them of over 0.2 eV (0.87 on average) were 58% off, and 86% had the right sign. So rev-vdW-DF2 missed our pass mark (0.2 eV and 25%, with differences under 50% off and 85% right in sign). RPBE met it. Trends between faces are barely tested. No measured case had a halogen, a precursor or a large ligand, or was on Mo or a silicide.", "A random 162 steps were searched again on PET-MAD alone, about three times as hard and from another seed. In rev-vdW-DF2 its top was over 0.1 eV lower (about 14% of a typical barrier) in 24, and that much higher in 11. Only 10 of the lower ones were converged saddles that lead to the products, and those were at most 0.5 eV lower.", "As a test of the program alone, VASP made r²SCAN+rVV10 single points on the same structures for 1099 steps of smaller fragments without spin. Its barriers differed from our DFT code's by a mean 0.004 eV (0.6% of their mean size), and by at most 0.03."], "outcome": "The top is a saddle that was converged on DFT's forces, with a negative curvature along its mode. DFT relaxations from its two sides gave the structures before and after it. Those could stop at 0.05 eV/Å, so either may be a shelf and no true minimum.", "top_above_the_reactants_eV": {"rev-vdW-DF2": 0.58, "r²SCAN+rVV10": 0.64, "optB88-vdW": 0.55, "RPBE": 0.66, "range": "0.11 eV, 18% of their mean size (0.09 eV without RPBE)"}, "reaction_energy_eV": {"rev-vdW-DF2": 0.09, "r²SCAN+rVV10": 0.15, "optB88-vdW": 0.06, "RPBE": 0.09, "range": "0.09 eV, of values near zero (0.09 eV without RPBE)", "signs": "agree"}, "rates": {"about": "By transition-state theory, at kT/h over the highest in free energy of the top and the two sides, with no tunnelling, diffusion or count of equivalent paths. Where two fragments meet, a constant is per site, and is to be multiplied by both coverages. The adsorbate's atoms vibrate harmonically on a rigid slab, with imaginary modes and those under 50 cm⁻¹ raised to that, which understates the entropy of what is loosely bound.", "°C": [200, 300, 400], "forward": {"rev-vdW-DF2_zero_point_change_to_the_top_eV": -0.14, "rev-vdW-DF2_prefactor_over_the_top_at_300_°C_per_s": "4.5e+12", "log10_rate_constant_per_s": {"rev-vdW-DF2": [7.9, 8.8, 9.4], "r²SCAN+rVV10": [7.2, 8.2, 8.9], "optB88-vdW": [8.2, 9.0, 9.6], "RPBE": [7.0, 8.1, 8.8], "range": [1.2, 0.9, 0.8], "range_without_RPBE": [1.0, 0.8, 0.7]}}, "backward": {"rev-vdW-DF2_zero_point_change_to_the_top_eV": -0.02, "rev-vdW-DF2_prefactor_over_the_top_at_300_°C_per_s": "3.0e+12", "log10_rate_constant_per_s": {"rev-vdW-DF2": [7.5, 8.4, 9.0], "r²SCAN+rVV10": [7.4, 8.3, 8.9], "optB88-vdW": [7.3, 8.3, 8.9], "RPBE": [6.6, 7.6, 8.4], "range": [0.9, 0.8, 0.6], "range_without_RPBE": [0.2, 0.1, 0.1]}}}, "in_rev-vdW-DF2": {"apart": {"CH3CH2C*": "C to 2 Al and 1 Ru", "CH3CHC*": "C to 2 Al and 1 Ru; C to 1 Al", "H*": "H to 1 Al"}, "along_the_path": {"before": {"eV_against_the_top_on_the_structures_mesh": -0.56, "parting_C2–H4_Å": 1.13, "bonded": "C to 2 Al and 1 Ru"}, "top": {"eV_against_the_top_on_the_structures_mesh": 0.0, "parting_C2–H4_Å": 1.8, "bonded": "C to 2 Al and 1 Ru; H to 1 Al"}, "after": {"eV_against_the_top_on_the_structures_mesh": -0.52, "parting_C2–H4_Å": 3.17, "bonded": "C to 2 Al and 1 Ru; C to 1 Al; H to 1 Al"}}, "at_the_top": {"bonds_to_the_slab_Å": {"C1–Al(s)": [1.94, 2.04], "C1–Ru(s)": [2.36], "H4–Al(s)": [1.68]}, "own_bonds_Å": {"C1–C2": 1.39, "C2–H3": 1.12, "C2–C5": 1.5, "C5–H6": 1.1, "C5–H7": 1.1, "C5–H8": 1.1}, "bader_charge_e": -2.0, "bader_charges_e": {"C1": -1.39, "C2": -0.03, "H3": -0.06, "H4": -0.58, "C5": 0.03, "H6": 0.01, "H7": 0.01, "H8": 0.01}, "work_function_eV": {"clean": 3.36, "with_it": 3.49}, "d_band_centre_of_the_bonded_atoms_when_clean_eV": -1.24, "largest_move_of_a_slab_atom_Å": 0.2, "wavenumbers_cm-1": "552i 79 119 161 188 281 387 469 524 696 863 944 1017 1065 1248 1337 1387 1420 1431 1554 2685 2924 2987 3019", "structure_Å": "C1 0.00 0.00 1.06; C2 0.44 0.75 2.14; H3 0.27 1.86 2.18; H4 2.19 1.09 1.86; C5 0.64 0.17 3.52; H6 -0.34 0.07 4.02; H7 1.28 0.81 4.14; H8 1.08 -0.83 3.44; Ru(s) 0.26 0.56 -1.22; Al(s) -1.80 0.11 0.11; Al(s) 0.64 -1.59 0.14; Al(s) 2.35 0.99 0.19"}}, "run_times": ["a search for a fragment's poses with the learned potential PET-MAD (92 atoms): 686 s on 16 vCPUs (AMD EPYC).", "a search for a step's saddles with the learned potential PET-MAD (92 atoms): 334 s on 16 vCPUs (AMD EPYC).", "rev-vdW-DF2 search for a saddle and its ends in our DFT code, with the learned potential PET-MAD choosing the steps (92 atoms): 730 s on 16 vCPUs (AMD EPYC).", "rev-vdW-DF2 relaxation of a slab in our DFT code (84 atoms): 28 s on 16 vCPUs (AMD EPYC).", "rev-vdW-DF2 single point on a slab in our DFT code, with a search for lower electronic states, 3 runs (84 to 92 atoms): 16 to 322 s each on 16 vCPUs (AMD EPYC).", "r²SCAN+rVV10 single point on a slab in our DFT code, with a search for lower electronic states, 2 runs (84 to 92 atoms): 105 to 157 s each on 16 vCPUs (AMD EPYC).", "optB88-vdW single point on a slab in our DFT code, with a search for lower electronic states, 2 runs (84 to 92 atoms): 30 to 86 s each on 16 vCPUs (AMD EPYC).", "RPBE single point on a slab in our DFT code, with a search for lower electronic states, 2 runs (84 to 92 atoms): 25 to 47 s each on 16 vCPUs (AMD EPYC).", "searches for saddles and their ends with a learned potential, and not DFT (92 atoms): 17 s on one shared H100.", "rev-vdW-DF2 force constants of an adsorbate by finite differences in our DFT code, 2 runs (92 atoms): 504 to 533 s each on 16 vCPUs (AMD EPYC)."]}